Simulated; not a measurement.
{"material": "amorphous Nb₁₉Ti₁₂Ta₆Te₆₃ oxide", "family": "optical oxide films and glasses", "design": {"base": "Te", "second": "Ti", "second_percent": 12, "third": "Ta", "third_percent": 6, "fourth": "Nb", "fourth_percent": 19}, "nominal_atomic_percent": {"Nb": 6.08, "O": 68.0, "Ta": 1.92, "Te": 20.16, "Ti": 3.84}, "method": "The learned potential PET-MAD-S 1.6 cooled 6 melts of about 100 atoms (starting temperature 2800 to 3000 K) at 62 to 65 K/ps, with its pressure corrected to DFT's, to 45% of their starting temperature, and then to 300 K in a few ps. r²SCAN+rVV10 then relaxed each glass's atoms and volume at 0 K. Springs kept the hot anions from pairing. So fast a quench leaves more disorder than a real glass has, and the composition may really crystallise or unmix. VASP then calculated the cells in r²SCAN+rVV10 at one k-point, without spin. A cell counts as relaxed if no force is over 0.15 eV/Å. A learned potential proposes how the ions follow a strain or a field, and directions in which it slides are pinned. That can leave one cell's modulus a fifth too high. The moduli are Voigt's averages, an upper bound. Neighbours are counted within 1.32 times the cation's usual distance to its three nearest anions, and their means are over the cations. The mean bond length averages each kind of bond's median. The formation energy is from the elements' crystals and molecules, whose runs had their own cutoff and k-meshes, with no correction. The electrons' responses are plain r²SCAN's. The spectrum is of independent electrons on a finer mesh, with the empty bands raised by HSE06's shift. Tauc's line is fitted where α is 30,000 to 200,000 per cm, and no gap is given where it ends well below the cells' lowest transitions. The index is at 633 nm, from ε∞ in a finite field, with that spectrum's dispersion.", "check_against_measurements": {"summary": "Against measurements on dense films and bulk glasses of oxides and oxynitrides, this method's mean error, and its root-mean-square error in a change, were: density 1% low and 5% (45 cases); Young's modulus 18% low and 21% (29 cases); index 1% high and 3% (34 cases); dielectric constant κ 3% low and 37% (76 cases); Tauc gap 13% low and 23% (31 cases, and 1 with no value). Over amorphous materials of all sorts, they were 1% high and 2% for 50 bond lengths, and 1% high and 13% for 53 coordination numbers. No formation energy or thermal conductivity was compared.", "properties": {"density": {"bar": "met", "least_change_taken_as_resolved": "12%"}, "Young's modulus": {"bar": "missed, with an error in a change of 21% (23% among films), against a bar of 11% and 64% for predicting no change", "least_change_taken_as_resolved": "26%"}, "refractive index": {"bar": "missed, with an error in a change of 4.1% among films, against a bar of 3.5% and 19% for predicting no change", "least_change_taken_as_resolved": "7%"}, "dielectric constant κ": {"bar": "missed, with an error in a change of 37% (45% among films), against a bar of 15% and 90% for predicting no change", "least_change_taken_as_resolved": "57%"}, "Tauc gap": {"bar": "missed, with an error in a change of 23%, against a bar of 9% and 39% for predicting no change", "least_change_taken_as_resolved": "26%"}, "mean bond length": {"bar": "missed, with an error in a change of 2.7% among films, against a bar of 2% and 22% for predicting no change", "least_change_taken_as_resolved": "4%"}, "mean coordination number": {"bar": "missed, with an error in a change of 13% (15% among films), against a bar of 10% and 69% for predicting no change", "least_change_taken_as_resolved": "17%"}}}, "density_g_per_cm3": {"mean": 5.31, "standard_error": 0.035, "cells": 6}, "youngs_modulus_gpa": {"mean": 57.529, "standard_error": 5.431, "cells": 5}, "refractive_index": {"mean": 2.214, "standard_error": 0.01, "cells": 4}, "static_dielectric_constant": {"mean": 25.147, "standard_error": 1.011, "cells": 4}, "tauc_gap_ev": {"mean": 3.51, "standard_error": 0.096, "cells": 4}, "mean_coordination": {"mean": 4.613, "standard_error": 0.049, "cells": 6}, "mean_bond_length_angstrom": {"mean": 1.954, "standard_error": 0.003, "cells": 6}, "formation_energy_ev_per_atom": {"mean": -1.856, "standard_error": 0.009, "cells": 6}, "reuss_lower_bound_on_youngs_modulus_gpa": 47.832, "neighbours": {"Nb": {"O": {"number": 6.083, "median_distance_angstrom": 1.998}}, "O": {"Nb": {"number": 0.539, "median_distance_angstrom": 1.998}, "Ta": {"number": 0.175, "median_distance_angstrom": 1.979}, "Te": {"number": 1.148, "median_distance_angstrom": 1.938}, "Ti": {"number": 0.308, "median_distance_angstrom": 1.92}}, "Ta": {"O": {"number": 5.917, "median_distance_angstrom": 1.979}}, "Te": {"O": {"number": 3.883, "median_distance_angstrom": 1.938}}, "Ti": {"O": {"number": 5.435, "median_distance_angstrom": 1.92}}}, "spectrum": {"note": "Near and below the gap it includes the defect states that so fast a quench leaves.", "photon_energy_ev": [2.5, 3.0, 3.5, 4.0, 4.5, 5.0, 5.5, 6.0, 6.5], "epsilon_2": [0.0, 0.0, 0.004, 0.508, 1.804, 3.382, 4.993, 5.771, 5.99]}, "notes_on_the_results": {"remarks": ["Cell 2 gave no elastic constants. They came out unstable, which this method's noise can cause.", "HSE06's highest filled and lowest empty levels at Γ, which may be a defect's, lie 4.02, 3.84, 3.49, 3.73 eV apart in the cells. It puts the six levels on each side of the gap 0.95 eV further apart, on average, than r²SCAN does.", "Tauc's line is fitted to the cells' mean r²SCAN spectrum of independent electrons, raised by that much, where α is 30,000 to 200,000 cm⁻¹. α first reaches 10,000 cm⁻¹ at 3.80 eV and 100,000 cm⁻¹ at 4.35 eV.", "The cells' own indices are 2.233, 2.229, 2.204, 2.189, and those cells' mean density is 5.274 g/cm³."]}, "run_times": ["melt and quench on the learned potential PET-MAD-S 1.6 (with VASP's single points, to correct its pressure), 6 runs (97 to 100 atoms): 4,026 to 7,383 s each on 4 vCPUs (AMD EPYC, Intel Xeon).", "r²SCAN+rVV10 relaxation in VASP, 6 runs (97 to 100 atoms): 568 to 5,213 s each on 16 vCPUs (AMD EPYC, Intel Xeon).", "r²SCAN response to a field in VASP, 4 runs (97 to 100 atoms): 1,946 to 3,088 s each on 16 vCPUs (AMD EPYC, Intel Xeon).", "r²SCAN+rVV10 force constants in VASP, 4 runs (97 to 100 atoms): 596 to 931 s each on 16 vCPUs (AMD EPYC, Intel Xeon).", "r²SCAN+rVV10 elastic constants in VASP, 5 runs (97 to 100 atoms): 922 to 1,087 s each on 16 vCPUs (AMD EPYC, Intel Xeon).", "HSE06 levels in VASP, 4 runs (97 to 100 atoms): 228 to 366 s each on 16 vCPUs (AMD EPYC, Intel Xeon).", "r²SCAN optical spectrum in VASP, 4 runs (97 to 100 atoms): 632 to 1,611 s each on 16 vCPUs (AMD EPYC, Intel Xeon).", "r²SCAN+rVV10 elastic constants in VASP, with no result: 1,402 s on 16 vCPUs (AMD EPYC)."]}